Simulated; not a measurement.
{"property": "how strain changes a hop's barrier", "host": "zinc-blende ZnS", "formula": "ZnS", "defect": "an interstitial Ti", "symbol": "Ti_i", "method": "Plane-wave PAW DFT, in a supercell of 256 sites with one k-point away from Γ, Gaussian smearing of 0.01 eV and no symmetry, at 0 K and without vibrations, dispersion or spin–orbit coupling. The starts are the lowest form and the highest saddle of the lowest path for long-range travel that a search with elastic bands had found in r²SCAN, without strain and with an older build. r²SCAN relaxed the atoms to 0.005 eV/Å without strain, and to 0.01 at each strain of the series. The saddle, to twice those forces, came from a minimum-mode search that tested its curvature and order once but not its ends, and was mostly followed by relaxations across that mode and our own Newton steps along it. HSE06 and PBEsol each moved the atoms again, without strain. Each method has its own lattice and elastic constants, and its cutoff's middle is 450 eV in r²SCAN, 390 eV in HSE06 and 390 eV in PBEsol. Each relaxed cell was searched for lower electronic states, with an open shell's net spin held. A strained one starts from the unstrained structure and magnetic order, so another form may come lower under strain. Dipoles come from the stress less the perfect supercell's, averaged over the defect's own symmetry. Charged formation energies have Kumagai and Oba's correction, with r²SCAN's static permittivity and its slope in the strain. Their dipoles take the band edge's own slope, in place of the program's estimated offset. A barrier is a plain difference of energies.", "known_error": "This kind missed its check against measurements. The main methods missed five measured migration volumes, all small, by 93% of their mean size on average. Only one was in a host with a gap, germanium, where r²SCAN has the right sign but over twice the size. No saddle's anisotropy was checked. A migration volume can depend on the supercell's size, mostly in oxides and Ge. In r²SCAN a larger supercell changed 13 of 77 migration volumes by over 10% and 0.5 Å³, with a median of 19% among those. Ten of them were among the 32 in oxides, and two among the five in Ge.", "definitions": "Strain and stress are positive in tension. The conventional cell's a lies along x and its b in the plane of x and y, and tensors are listed as xx, yy, zz, yz, xz and xy. The elastic dipole is minus the formation energy's slope in the strain, with the atoms' chemical potentials fixed. The relaxation volume is that energy's slope in the pressure, where 1 Å³ is 6.24 meV/GPa. It's the crystal's change of volume at a fixed number of sites. An atom's listed neighbours are only its nearest, and may leave out bonds that are over about a tenth longer. A charged defect's values depend on where its electrons go, and have the Fermi level tied to the valence band's top unless they name the conduction band. Where a strain splits either edge, dipoles and slopes take its mean. The barrier is the saddle's energy over the lowest form's, which needn't lie beside it, and leaves out the defect's formation. The migration dipole is the saddle's less the mean over the lowest form's orientations, and a positive migration volume means that pressure raises the barrier. Under biaxial strain the crystal is a film on the named plane with a free face, and under uniaxial stress a bar along the named direction with free sides, both by linear elasticity. Slopes are for the printed orientation under each equivalent plane or direction. The series takes at each sign the one that lowers the energy most, as if the defect could turn, and does so for the form and the saddle separately, so it gives the easiest copy of this hop, which needn't be enough for long-range travel. The barrier's slopes hold only while a strain splits the lowest form's orientations by less than kT.", "notes": ["This charge needn't be the stable one at a given Fermi level."], "host_crystal": {"space_group": "F-43m", "a_b_c_Å": {"r²SCAN": [5.39, 5.39, 5.39], "HSE06": [5.425, 5.425, 5.425], "PBEsol": [5.357, 5.357, 5.357]}, "volume_per_atom_Å3": {"r²SCAN": 19.58, "HSE06": 19.96, "PBEsol": 19.21}, "bulk_modulus_GPa": {"r²SCAN": 79, "HSE06": 75, "PBEsol": 79}, "elastic_constants_in_r²SCAN_GPa": {"C11": 107, "C12": 64, "C44": 50}, "band_gap_eV": {"r²SCAN": 2.71, "HSE06": 3.28, "PBEsol": 2.09}, "gap_under_pressure_meV_per_GPa": {"r²SCAN": 58.5, "HSE06": 63.2, "PBEsol": 54.6}}, "lowest_form": {"charge": 2, "net_spin_μB": 2, "structure_in_r²SCAN": {"point_group_within_0.04_Å": "3m", "in_words": "One Ti lies between the sites, with 6 S at 2.61 to 2.66 Å and 4 Zn at 2.65 to 2.69 Å. The host's other largest moves are Zn by 0.36 Å, Zn by 0.31 Å, Zn by 0.31 Å and Zn by 0.31 Å. The largest moments, in μB, are 1.51 on Ti.", "nearest_atoms_Å": ["Ti 0.00 0.00 0.00", "S 0.01 -0.01 -2.61", "S 0.01 -2.61 -0.01", "S 2.61 -0.01 -0.01", "Zn 1.50 1.54 1.54", "Zn -1.54 1.54 -1.50", "Zn -1.54 -1.50 1.54", "S 0.00 0.00 2.66", "S -2.66 0.00 0.00", "S 0.00 2.66 0.00", "Zn 1.56 -1.55 -1.55"]}, "Bader_charges_and_volumes_in_r²SCAN": "Ti +1.39 e and 10.9 Å³; the perfect host's S -0.97 e and 26.1 Å³; the perfect host's Zn +0.97 e and 13.1 Å³", "elastic_dipole_eV": {"r²SCAN": [9.7, 9.7, 9.7, 0.2, -0.2, -0.2], "HSE06": [8.9, 8.9, 8.9, 0.2, -0.2, -0.2], "PBEsol": [8.7, 8.7, 8.7, 0.2, -0.2, -0.2]}, "relaxation_volume_Å3": {"r²SCAN": 19.7, "HSE06": 19.1, "PBEsol": 17.8}, "relaxation_volume_with_the_Fermi_level_at_the_conduction_band_Å3": {"r²SCAN": 38.4, "HSE06": 39.3, "PBEsol": 35.3}}, "saddle": {"charge": 2, "net_spin_μB": 2, "structure_in_r²SCAN": {"point_group_within_0.04_Å": "m", "in_words": "One Ti lies between the sites, with 3 S at 2.42 to 2.48 Å. One Zn lies between the sites, with 4 S at 2.26 to 2.40 Å. A site of Zn, which in the perfect crystal has 4 neighbours at a mean 2.33 Å, is empty, with 1 S at 2.24 Å and 3 S at 2.51 to 2.65 Å from its middle. The host's other largest moves are S by 0.31 Å. The largest moments, in μB, are 1.68 on Ti.", "nearest_atoms_Å": ["Zn 0.20 -1.88 -0.20", "Ti -0.44 1.25 0.44", "S 1.54 -0.65 -1.54", "S -1.27 -0.93 1.27", "S -1.08 -3.38 -1.57", "S 1.57 -3.38 1.08", "S -1.20 2.07 -1.71", "S 1.71 2.07 1.20"]}, "Bader_charges_and_volumes_in_r²SCAN": "Ti +1.41 e and 13.9 Å³; Zn +0.94 e and 11.9 Å³", "elastic_dipole_eV": {"r²SCAN": [14.0, 13.8, 14.0, -1.7, 1.1, 1.7], "HSE06": [13.7, 13.5, 13.7, -1.5, 1.0, 1.5], "PBEsol": [12.9, 12.6, 12.9, -1.2, 1.5, 1.2]}, "relaxation_volume_Å3": {"r²SCAN": 28.4, "HSE06": 29.1, "PBEsol": 26.0}, "relaxation_volume_with_the_Fermi_level_at_the_conduction_band_Å3": {"r²SCAN": 47.1, "HSE06": 49.3, "PBEsol": 43.5}}, "hop": {"largest_moves_between_its_ends": "Zn by (-0.2, -2.5, 0.2) Å and Ti by (1.4, -1.3, -1.3) Å", "barrier_eV": {"r²SCAN": 1.2, "HSE06": 1.13, "PBEsol": 1.42}, "migration_dipole_eV": {"r²SCAN": [4.3, 4.2, 4.3, -1.7, 1.1, 1.7], "HSE06": [4.8, 4.6, 4.8, -1.5, 1.0, 1.5], "PBEsol": [4.1, 3.9, 4.1, -1.2, 1.5, 1.2]}, "migration_volume_Å3": {"r²SCAN": 8.7, "HSE06": 10.1, "PBEsol": 8.3}, "slopes_of_the_barrier": {"meV_per_%_of_biaxial_strain": {"(0 0 1), (1 0 0)": {"r²SCAN": -33, "HSE06": -37, "PBEsol": -30}, "(0 1 0)": {"r²SCAN": -37, "HSE06": -41, "PBEsol": -35}}, "meV_per_%_of_strain_under_uniaxial_stress": {"[1 1 0], [0 1 -1]": {"r²SCAN": -34, "HSE06": -34, "PBEsol": -27}, "[1 -1 0], [0 1 1]": {"r²SCAN": -1, "HSE06": -4, "PBEsol": -4}, "[1 0 -1]": {"r²SCAN": -8, "HSE06": -11, "PBEsol": -3}, "[1 0 1]": {"r²SCAN": -30, "HSE06": -31, "PBEsol": -33}}}, "classical_rates_with_an_assumed_prefactor_of_1e13_per_s": {"at_400_°C": {"log10_of_hops_per_s": {"r²SCAN": 4.0, "HSE06": 4.5, "PBEsol": 2.3}, "factor_at_1_GPa_of_pressure": {"r²SCAN": 0.39, "HSE06": 0.34, "PBEsol": 0.41}, "range_of_the_methods_in_decades": 2.2}}}, "agreement_of_the_methods": "Each of the defect's volumes and slopes has 3 methods. Of the 10 that aren't close to zero, they agree on every sign, and their range is a median 13% of the largest size.", "series_in_r²SCAN": {"hydrostatic_pressure": {"volume_change_%": [-1.5, 0.0, 1.5], "pressure_GPa": [1.22, 0.0, -1.14], "lowest_form": {"mean_distance_from_Ti_to_its_6_nearest_S_Å": [2.622, 2.634, 2.646]}, "saddle": {"mean_distance_from_Ti_to_its_3_nearest_S_Å": [2.434, 2.441, 2.448]}, "barrier_eV": [1.263, 1.201, 1.135]}, "biaxial_strain_on_(0 0 1)_unless_another_is_named": {"strain_%": [-2.0, -1.0, 0.0, 1.0, 2.0], "stress_GPa": [-2.03, -0.98, 0.0, 0.92, 1.78], "volume_change_per_unit_strain": 0.8, "lowest_form": {"mean_distance_from_Ti_to_its_6_nearest_S_Å": [2.623, 2.628, 2.634, 2.641, 2.648]}, "saddle": {"plane": ["(0 0 1)", "(0 0 1)", null, "(0 1 0)", "(0 1 0)"], "mean_distance_from_Ti_to_its_3_nearest_S_Å": [2.431, 2.437, 2.441, 2.443, 2.443]}, "barrier_eV": [1.261, 1.231, 1.201, 1.157, 1.089]}, "uniaxial_stress_along_[1 1 0]_unless_another_is_named": {"strain_%": [-1.0, 0.0, 1.0], "stress_GPa": [-0.99, 0.0, 0.96], "volume_change_per_unit_strain": 0.41, "lowest_form": {"direction": ["[1 1 0]", null, "[1 -1 0]"], "mean_distance_from_Ti_to_its_6_nearest_S_Å": [2.631, 2.634, 2.638]}, "saddle": {"direction": ["[1 -1 0]", null, "[1 1 0]"], "mean_distance_from_Ti_to_its_3_nearest_S_Å": [2.442, 2.441, 2.446]}, "barrier_eV": [1.2, 1.201, 1.165]}}, "run_times": ["r²SCAN relaxation and search for lower states of the perfect supercell, in the DFT code (256 atoms): 191 s on 32 vCPUs (AMD EPYC).", "r²SCAN relaxation and search for lower states, in the DFT code (257 atoms): 1,455 s on 32 vCPUs (AMD EPYC 9755).", "r²SCAN relaxations and searches for lower states under strain of the perfect supercell, in the DFT code, 5 runs (256 atoms): 303 to 923 s each on 32 vCPUs (AMD EPYC, Intel Xeon).", "r²SCAN relaxations and searches for lower states under strain, in the DFT code (257 atoms): 8,778 s on 32 vCPUs (Intel Xeon 6975P-C).", "r²SCAN saddle search and search for lower states, in the DFT code (257 atoms): 5,522 s on 32 vCPUs (AMD EPYC 9755).", "r²SCAN saddle searches and searches for lower states under strain, in the DFT code (257 atoms): 7,276 s on 32 vCPUs (AMD EPYC 9755).", "HSE06 relaxation and search for lower states of the perfect supercell, in the DFT code (256 atoms): 50 s on one H200.", "HSE06 relaxation and search for lower states, in the DFT code (257 atoms): 194 s on one H100.", "HSE06 saddle search and search for lower states, in the DFT code (257 atoms): 133 s on one H100.", "PBEsol relaxation and search for lower states of the perfect supercell, in the DFT code (256 atoms): 278 s on 16 vCPUs (Intel Xeon).", "PBEsol relaxation and search for lower states, in the DFT code (257 atoms): 1,207 s on 16 vCPUs (Intel Xeon 6975P-C).", "PBEsol saddle search and search for lower states, in the DFT code (257 atoms): 1,311 s on 16 vCPUs (Intel Xeon 6975P-C)."]}